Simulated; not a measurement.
{"formula": "LaSb2O6", "space_group": "P-31m", "property": "plasma frequency and Fermi velocity", "method": {"name": "r²SCAN", "program": "The DFT code and BoltzTraP2 26.3.1", "known_error": "In our tests on 28 metals, its plasma frequencies missed the measured ones by 13% in the median and were mostly too high, most of all in the magnets Fe and FeSn, at 1.7 and 2.6 times the measured."}, "notes": ["BoltzTraP2 interpolated the bands from 522 irreducible k-points. The sums over the Fermi surface are at 300 K, without spin–orbit coupling. The plasma frequency is Drude's, unscreened. All electrons are taken to have one mean free path λ, which isn't calculated. Correlations that make electrons heavier are left out."], "caution": "Some of these results are doubtful; see the notes after them.", "structure": {"cell": {"a": 5.469, "c": 5.147}, "sites": [["La", "1a", 0, 0, 0], ["Sb", "2d", "1/3", "2/3", 0.5], ["O", "6k", 0.3684, 0, 0.285]], "relaxed_in": "r²SCAN", "starting_structure": "a calculated one from the Open Quantum Materials Database"}, "values": {"plasma_frequency_eV": 1.92, "rms_fermi_velocity_1e5_m_per_s": 2.92, "resistivity_times_mean_free_path_1e-16_ohm_m2": 40.3, "lowest_plasma_frequency_eV": 0.18, "highest_plasma_frequency_eV": 2.34, "resistivity_times_mean_free_path_along_best_axis_1e-16_ohm_m2": 27.0, "resistivity_times_mean_free_path_along_worst_axis_1e-16_ohm_m2": null}, "ground_state": {"method": "r²SCAN", "program": "dft", "energy_above_hull_meV_per_atom": 153, "magnetic_order": "none"}, "notes_on_the_results": {"notes": ["The plasma frequency is 2.34 eV in the ab plane and 0.18 along c, with a root mean square of 1.92. On their own k-mesh, these sums have 0.24 states per eV and atom at the Fermi level.", "The resistivity times λ is 27.0 × 10⁻¹⁶ Ω m² in the ab plane and 3700 along c, with a harmonic mean of 40.3. A product of over 999 isn't given as a value, since it is only rough, and the k-mesh's noise can make it far too low.", "A plasma frequency under 0.2 eV may be mostly the k-mesh's noise.", "The remaining notes are on the crystal's structure and ground state.", "By the formula's charges, its Sb has a partly filled s shell, so in the real crystal those ions may split into two valences and open a gap. In our tests BaBiO₃, SrBiO₃ and BiO₂ were metals with one Bi site, but had gaps in lower forms with two."]}, "run_times": {"this_property": ["r²SCAN single point with band energies (9 atoms, 392 k-points, bands at 88 k-points): 15 s on 4 vCPUs (Intel Xeon).", "r²SCAN single point with band energies, 4 runs (9 atoms, 392 k-points): from 9 s to 26 s (both of those: bands at 320 k-points) on 16 vCPUs, summing to 57 s.", "BoltzTraP2, band interpolation and Boltzmann transport, 3 runs (9 atoms, 2 bands): from 3 s (88 irreducible k-points) to 3 s (522 irreducible k-points) on 4 vCPUs (AMD EPYC), summing to 9 s.", "Together these used 17 vCPU-minutes."]}}